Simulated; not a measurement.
{"formula": "SiB3", "space_group": "Imma", "property": "point defect", "of": {"defect": "N on Si's site", "site": ["Si", "8i", 0.2315, 0.25, 0.5637]}, "method": {"name": "HSE06 supercell at one k-point, with the atoms held where r²SCAN left them after a search in PBEsol, and corrected for its size", "program": "VASP 6.6.1, with our DFT code for the band gap and the permittivities, our DFT code for the step to the valence-band top, and pydefect 0.10.1 for the correction", "known_error": "Twenty donors' levels were 0.13 eV from measured ones on average, but the eight deeper than 0.1 eV were 0.3 off and the worst 1.2. Any check of this hybrid's levels against measurement, here or in the notes, used r²SCAN's step from the supercell's highest filled level to the valence-band top. None was repeated with the hybrid's own step, which is used here. That step is calculated in our DFT code, and is taken to be the same in VASP."}, "notes": ["Charges from +1 to −1 were calculated, in a supercell of 128 atoms whose images lie 10.4 Å apart. There, at one mean-value k-point, away from Γ, VASP relaxed eleven defect structures with PBEsol, and then, with r²SCAN, the best at each charge that the defect held. A relaxation stops, often at its first step in the second functional, once it is predicted to gain under 4 meV more in the first or 8 meV in the second, and that gain is counted. One that runs out of steps may have up to 50 meV left. The size correction (after Kumagai and Oba) uses a static permittivity of 8.9 to 15.3 by axis. Of two sites it is on the one that is lowest at a charge of +1, by 0.97 eV in PBEsol. Its other charges were started only there, and on another site its levels may differ.", "Only the nearest neighbours are listed, so longer bonds may be left out.", "The remaining notes are on the crystal's structure and ground state.", "The gap in r²SCAN is typically 20 to 30% too narrow, by our tests."], "caution": "Some of these results are doubtful; see the notes after them.", "values": {"host_band_gap_eV": 2.18, "stable_charges": [0, -1], "further_charges_may_be_stable": true, "transition_levels": [{"charges": "0/-1", "above_valence_band_eV": 1.11, "below_conduction_band_eV": 1.07}]}, "structure": {"cell": {"a": 8.363, "b": 12.555, "c": 6.205}, "sites": [["Si", "8h", 0, 0.1545, 0.0025], ["Si", "8i", 0.2315, 0.25, 0.5637], ["B", "8h", 0, 0.0691, 0.7286], ["B", "8h", 0, 0.0744, 0.2764], ["B", "16j", 0.1107, 0.1126, 0.5027], ["B", "16j", 0.1749, 0.0016, 0.3447]], "relaxed_in": "r²SCAN", "starting_structure": "a calculated one from the Materials Project"}, "ground_state": {"method": "r²SCAN", "program": "our DFT code", "energy_above_hull_meV_per_atom": 0, "magnetic_order": "none"}, "notes_on_the_results": {"notes": ["VASP then ran HSE06 on two of the defect's structures and on the perfect cell, with the atoms held. Those are the states that were stable in r²SCAN or might become so, and the hybrid hasn't tested any other charge. The valence-band top is the perfect cell's highest level, moved by HSE06's own step from its k-point to the true top, and the gap of 2.2 eV is HSE06's by our DFT code. The step from the perfect cell's highest filled level to the valence-band top is 0.17 eV, by two HSE06 runs in our DFT code on r²SCAN's structures: the perfect supercell at its one k-point, and the crystal's own cell on a k-mesh. Having only one k-point shifts that level, usually downwards through the exact exchange, and counting the step from it cancels that error.", "As the Fermi level rises through the gap, the defect's charge goes from 0 to −1. (0/−1) lies 1.11 eV above the valence-band top and 1.07 eV below the conduction-band bottom. No positive state was found to be stable in the gap.", "Counting from the valence-band top, the study from r²SCAN's energies, in the same gap, has (0/−1) at 1.25 eV.", "At a charge of 0, with one unpaired electron and 41% of the atoms' spin on one N, it has 2 B at 1.63 Å and 1 Si at 1.91 Å, where Si had 2 B at 2.03 Å and 1 Si at 2.33 Å, and lies 0.5 Å off the site. At a charge of −1, it has 2 B at 1.58 Å and 1 Si at 1.86 Å, where Si had 2 B at 2.03 Å and 1 Si at 2.33 Å, and lies 0.6 Å off the site.", "The study in r²SCAN has this doubt. The charge +1 would be stable if its energy weren't taken to move with the valence-band top from r²SCAN to HSE06. In our runs HSE06 gave about two thirds of such defects a positive charge, so any level near that band may be wrong, and +1 may be stable."]}, "run_times": {"this_property": ["Our DFT code, r²SCAN single point (32 atoms, 32 k-points): 9 s on 4 vCPUs (AMD EPYC).", "Our DFT code, HSE06 single point with band energies (32 atoms, 36 k-points, bands at 2 k-points): 71 s on 16 vCPUs (AMD EPYC).", "Our DFT code, r²SCAN single point with band energies (32 atoms, 75 k-points, bands at 4 k-points): 5 s on 16 vCPUs (AMD EPYC).", "Our DFT code, r²SCAN DFPT Γ-point phonons, permittivity and Born charges with their ground state (32 atoms, 72 k-points, further k-points of its own for the field's response): 85 s on 16 vCPUs (AMD EPYC).", "pydefect, finite-size charge corrections, 11 runs: 2 to 3 s each on 4 vCPUs, summing to 24 s.", "Our DFT code, HSE06 single point of the perfect supercell for the step to the valence-band top (128 atoms, 1 k-point): 11 s on 16 vCPUs (Intel Xeon).", "Our DFT code, HSE06 single point with band edges for the step to the valence-band top (32 atoms, 80 k-points): 15 s on 16 vCPUs (Intel Xeon).", "Its runs, timed or not, include those on the perfect crystal, and the semilocal search for the defect's structures."]}}